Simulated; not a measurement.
{"material": "amorphous SiO₂/largely crystalline HfO₂ with an oxide layer of 50% In and 50% Nb", "family": "dipole layers between amorphous silica and largely crystalline hafnia", "design": {"dopant": "Nb", "codopant": "In", "share": 50}, "added_cations_1e14_per_cm2": {"In": 3.63, "Nb": 3.63}, "method": "Learned potentials made this structure. NEP89 quenched the two films, and PET-MAD relaxed them, and then, with every mass set to 25 u, melted the middle of the stack at 5000 K, held it at 3200 K for 4.5 ps, cooled it to 1400 K in 9 ps and then to 100 K, and relaxed it. r²SCAN at 500 eV (PAW, Γ point, dipole correction) then relaxed it for up to 12 steps, towards 0.12 eV/Å. Atoms tagged 0 stayed where the potentials put them, and those tagged 2 moved as one body. The undoped stacks' and crystalline oxides' values were calculated beforehand in the DFT code, with the same PAW files. A threshold shift is the vacuum step of a blank, which is the same stack with a layer of HfO₂, less this stack's.", "check_against_measurements": "This method missed its check: for six elements, differences between mean shifts were 0.32 V off, where 0.25 was allowed and predicting no change gives 0.44. That supports a large change's direction, and not its size. The other quantities are unchecked. No measured shift was compared for In. No measured shift was compared for Nb.", "limits": "There is no silicon channel, gate metal or fixed charge, and the layer was put at the interface by hand. The potentials have no explicit long-range electrostatics. PET-MAD's energies favour large dipoles more than r²SCAN's do, so it probably exaggerates differences between layers. The slab's free faces can set its gap. The melt's height is fixed by an assumed volume for each oxide, which the added thickness mostly repeats.", "note": "This is one small glass. Its step scatters from glass to glass by 0.6 to 1.2 V, depending on the layer, so only the mean of many is a prediction. A state's shares are as the DFT code divides it among the atoms, and another division would give other shares.", "zero_of_the_shifts": "The blank only adds HfO₂ to HfO₂, which should shift nothing, yet its vacuum step lies 0.26 ± 0.05 V from that of the stack with no layer, for an unknown cause. So the zero of these shifts is unsure by about that much, and those from the blank were mostly more negative than the measured ones. This layer's mean shift is negative from the blank and positive from the stack with no layer, so the calculation doesn't show which way it moves a threshold.", "threshold_shift_of_all_cells_V": {"mean": -0.036, "standard_error": 0.068, "cells": 126, "mean_from_the_stack_with_no_layer": 0.229}, "r2SCAN": {"vacuum_step_hafnia_less_silica_eV": -1.534, "slab_gap_eV": 3.379, "highest_filled_state_shares": {"O": 0.95, "Si": 0.01, "Hf": 0.04, "In": 0.0, "Nb": 0.0}, "lowest_empty_state_shares": {"O": 0.31, "Si": 0.0, "Hf": 0.04, "In": 0.0, "Nb": 0.64}, "threshold_shift_V": -0.093, "largest_force_left_eV_per_angstrom": 0.115, "dopants": {"In": {"effective_coordination_number": 4.6, "oxygen_bond_angstrom": 2.114, "share_of_its_oxygens_on_Si": 0.69, "share_of_its_oxygens_on_Hf": 0.5}, "Nb": {"effective_coordination_number": 4.4, "oxygen_bond_angstrom": 1.888, "share_of_its_oxygens_on_Si": 0.12, "share_of_its_oxygens_on_Hf": 0.76}}, "Si_O_Si_bridges": 41, "oxygens_on_one_Si": 14, "O_O_bonds": 0}, "structure_from_the_learned_potentials": {"cell_angstrom": [10.5, 10.5, 29.0], "elements": "O O O Si O Si Si Si O O O O O O Si O Si Si O O O O O O Si O Si O O Si Si Si O Si O O O Si Si O O O O O O O O Si O O O Si O Si O O O O O O Si O Si O Si O Si O Si O Si O O O O O O O Hf O O O O O O Hf Hf Hf O Hf O Hf O O Hf O O O O O O O O O O Hf O O Hf O O O O Hf O Hf Hf O O O O Hf O Hf O O Hf O O O Hf Hf O O Hf Hf Hf Hf O Hf Hf O O Hf In O O In O O O O O O O Nb In O O Nb O Nb O Nb O O In O", "tags": "101000111111111001111000110001010101111100111011101011100000001001110000112112112122122211111222121211211222112211112222212112211111212222212221111111111111111111111111", "positions_angstrom": [[6.565, 6.863, 11.369], [4.009, 0.845, 5.647], [4.534, 4.443, 16.145], [4.506, 9.771, 5.762], [3.148, 3.468, 6.115], [2.521, 4.906, 6.711], [2.593, 4.598, 9.517], [8.616, 2.216, 9.587], [4.547, 10.003, 12.438], [0.565, 7.511, 12.801], [4.431, 1.934, 15.36], [10.277, 9.888, 12.235], [1.037, 5.026, 9.47], [9.966, 2.914, 10.2], [8.869, 10.449, 12.904], [4.399, 2.02, 8.008], [7.486, 9.611, 5.954], [3.909, 2.02, 9.554], [2.541, 1.117, 12.684], [3.448, 0.588, 10.163], [8.615, 8.895, 9.655], [7.993, 0.663, 5.812], [10.472, 0.589, 6.197], [8.596, 8.468, 5.54], [7.606, 9.904, 10.423], [5.532, 5.097, 9.747], [9.773, 7.464, 6.095], [3.448, 8.718, 5.051], [9.188, 4.302, 8.225], [3.2, 0.032, 11.659], [3.411, 1.947, 6.71], [6.766, 5.839, 12.657], [0.634, 7.739, 5.206], [3.793, 3.382, 15.096], [2.069, 1.305, 7.368], [2.228, 9.227, 11.604], [5.611, 6.335, 13.784], [10.015, 4.493, 9.683], [2.7, 4.68, 12.626], [7.402, 3.253, 9.805], [2.666, 6.396, 6.003], [0.243, 10.16, 8.592], [9.339, 5.426, 10.78], [2.61, 2.982, 9.514], [3.109, 4.883, 11.059], [9.349, 5.873, 6.023], [6.128, 9.761, 9.747], [0.712, 8.668, 11.693], [0.42, 8.082, 10.218], [8.902, 1.745, 8.091], [5.03, 2.618, 10.551], [9.834, 4.478, 6.736], [4.123, 7.295, 10.743], [6.116, 3.824, 10.567], [8.206, 0.881, 10.339], [1.863, 9.152, 6.891], [10.144, 7.732, 7.672], [6.03, 9.548, 5.181], [9.42, 3.087, 5.931], [0.948, 4.583, 6.885], [9.185, 1.55, 6.491], [3.348, 5.159, 8.068], [5.465, 6.678, 10.129], [7.209, 9.273, 7.517], [2.166, 7.961, 5.777], [1.17, 4.005, 12.668], [10.078, 8.71, 8.988], [6.414, 4.34, 12.08], [1.078, 0.036, 7.253], [4.611, 9.432, 7.36], [5.838, 8.989, 8.315], [5.655, 7.423, 8.703], [2.978, 0.05, 16.32], [5.409, 6.083, 18.332], [1.596, 4.213, 23.896], [5.604, 7.845, 20.275], [3.438, 9.957, 18.84], [4.035, 0.704, 23.946], [8.847, 4.656, 17.59], [0.643, 9.358, 18.132], [1.631, 2.466, 21.94], [5.799, 10.388, 15.743], [1.595, 0.713, 23.893], [6.847, 7.708, 23.897], [0.62, 0.651, 20.282], [5.472, 4.207, 22.423], [0.224, 4.21, 22.421], [8.14, 5.956, 23.521], [0.344, 5.782, 14.636], [7.122, 2.233, 19.806], [2.216, 3.425, 15.533], [1.616, 5.682, 19.694], [0.684, 4.659, 18.069], [4.037, 4.206, 23.947], [5.472, 0.705, 22.424], [9.285, 0.709, 23.949], [2.751, 6.132, 13.35], [1.633, 9.458, 21.939], [8.064, 7.942, 19.528], [9.288, 4.208, 23.947], [8.486, 9.962, 14.439], [0.274, 7.716, 20.091], [9.604, 2.461, 22.131], [3.215, 8.606, 14.279], [8.852, 2.896, 18.779], [8.139, 9.456, 23.522], [9.609, 9.461, 22.133], [4.356, 2.456, 22.133], [4.552, 0.79, 17.546], [0.488, 4.124, 20.39], [6.882, 5.958, 21.938], [9.607, 5.958, 22.128], [3.524, 2.36, 18.112], [4.687, 3.95, 18.318], [5.862, 9.564, 18.142], [6.789, 6.088, 19.856], [8.137, 2.458, 23.524], [4.357, 9.455, 22.131], [6.883, 9.452, 21.94], [6.847, 4.21, 23.894], [1.597, 7.707, 23.89], [5.744, 6.207, 15.906], [1.633, 5.955, 21.935], [6.935, 9.65, 19.857], [0.636, 8.962, 15.57], [4.357, 5.956, 22.131], [0.221, 0.712, 22.424], [5.706, 0.761, 20.322], [0.737, 1.127, 14.878], [5.938, 4.134, 20.104], [1.762, 9.411, 19.792], [0.211, 2.374, 19.32], [9.289, 7.706, 23.943], [8.256, 0.586, 19.836], [0.224, 7.707, 22.419], [5.475, 7.705, 22.424], [2.888, 5.955, 23.519], [2.887, 2.457, 23.522], [4.037, 7.705, 23.947], [4.431, 8.003, 18.463], [2.888, 9.454, 23.521], [6.881, 2.456, 21.941], [6.844, 0.707, 23.894], [1.608, 7.442, 14.745], [4.159, 7.7, 12.697], [7.655, 9.739, 12.05], [8.142, 5.902, 13.43], [0.649, 1.963, 12.96], [9.831, 3.869, 16.035], [8.612, 9.505, 17.407], [0.702, 1.532, 17.629], [7.141, 7.72, 15.743], [2.005, 6.342, 16.395], [6.046, 2.27, 18.1], [7.153, 5.035, 16.741], [7.431, 9.473, 15.922], [4.05, 0.073, 14.411], [9.664, 6.691, 17.381], [3.751, 3.762, 13.505], [9.636, 8.134, 18.438], [9.157, 1.533, 12.908], [1.097, 0.16, 16.335], [2.705, 7.523, 19.42], [1.004, 4.724, 16.112], [4.509, 7.604, 16.549], [3.233, 4.737, 19.412], [10.01, 5.625, 12.7], [8.477, 5.371, 19.421]]}, "structure_after_r2SCAN": {"cell_angstrom": [10.5, 10.5, 29.0], "elements": "O O O Si O Si Si Si O O O O O O Si O Si Si O O O O O O Si O Si O O Si Si Si O Si O O O Si Si O O O O O O O O Si O O O Si O Si O O O O O O Si O Si O Si O Si O Si O Si O O O O O O O Hf O O O O O O Hf Hf Hf O Hf O Hf O O Hf O O O O O O O O O O Hf O O Hf O O O O Hf O Hf Hf O O O O Hf O Hf O O Hf O O O Hf Hf O O Hf Hf Hf Hf O Hf Hf O O Hf In O O In O O O O O O O Nb In O O Nb O Nb O Nb O O In O", "tags": "101000111111111001111000110001010101111100111011101011100000001001110000112112112122122211111222121211211222112211112222212112211111212222212221111111111111111111111111", "positions_angstrom": [[6.529, 6.845, 11.316], [4.009, 0.845, 5.647], [4.388, 4.385, 16.014], [4.506, 9.771, 5.762], [3.148, 3.468, 6.115], [2.521, 4.906, 6.711], [2.571, 4.598, 9.493], [8.579, 2.21, 9.58], [4.475, 9.997, 12.34], [0.529, 7.508, 12.762], [4.32, 1.888, 15.249], [10.215, 9.886, 12.215], [1.014, 5.026, 9.468], [9.92, 2.919, 10.221], [8.8, 10.439, 12.897], [4.399, 2.02, 8.008], [7.486, 9.611, 5.954], [3.874, 2.016, 9.534], [2.465, 1.133, 12.552], [3.401, 0.564, 10.066], [8.587, 8.907, 9.631], [7.993, 0.663, 5.812], [10.472, 0.589, 6.197], [8.596, 8.468, 5.54], [7.576, 9.903, 10.413], [5.496, 5.072, 9.715], [9.773, 7.464, 6.095], [3.448, 8.718, 5.051], [9.188, 4.302, 8.225], [3.135, 0.027, 11.562], [3.411, 1.947, 6.71], [6.713, 5.823, 12.597], [0.634, 7.739, 5.206], [3.676, 3.322, 14.965], [2.069, 1.305, 7.368], [2.163, 9.229, 11.52], [5.516, 6.296, 13.676], [9.995, 4.495, 9.676], [2.635, 4.669, 12.557], [7.352, 3.234, 9.749], [2.666, 6.396, 6.003], [0.243, 10.16, 8.592], [9.279, 5.448, 10.724], [2.578, 2.981, 9.486], [3.099, 4.892, 11.016], [9.349, 5.873, 6.023], [6.1, 9.772, 9.736], [0.654, 8.673, 11.666], [0.363, 8.058, 10.204], [8.902, 1.745, 8.091], [4.986, 2.596, 10.549], [9.834, 4.478, 6.736], [4.074, 7.28, 10.678], [6.076, 3.799, 10.533], [8.172, 0.881, 10.337], [1.863, 9.152, 6.891], [10.144, 7.732, 7.672], [6.03, 9.548, 5.181], [9.42, 3.087, 5.931], [0.948, 4.583, 6.885], [9.185, 1.55, 6.491], [3.348, 5.159, 8.068], [5.426, 6.652, 10.095], [7.209, 9.273, 7.517], [2.166, 7.961, 5.777], [1.108, 4.011, 12.567], [10.052, 8.717, 8.977], [6.396, 4.313, 12.039], [1.078, 0.036, 7.253], [4.611, 9.432, 7.36], [5.838, 8.989, 8.315], [5.655, 7.423, 8.703], [2.842, -0.002, 16.197], [5.315, 5.994, 18.11], [1.438, 4.076, 23.675], [5.468, 7.732, 20.065], [3.313, 9.837, 18.679], [3.877, 0.567, 23.725], [8.712, 4.527, 17.379], [0.508, 9.241, 17.952], [1.473, 2.33, 21.718], [5.646, 10.328, 15.607], [1.437, 0.576, 23.672], [6.69, 7.571, 23.676], [0.459, 0.503, 20.084], [5.315, 4.07, 22.202], [0.066, 4.073, 22.2], [7.983, 5.82, 23.3], [0.256, 5.771, 14.54], [6.964, 2.135, 19.602], [2.097, 3.347, 15.368], [1.443, 5.587, 19.478], [0.482, 4.574, 17.884], [3.88, 4.069, 23.726], [5.314, 0.569, 22.203], [9.128, 0.572, 23.728], [2.693, 6.104, 13.308], [1.475, 9.321, 21.718], [7.955, 7.798, 19.402], [9.13, 4.071, 23.725], [8.396, 9.952, 14.43], [0.134, 7.573, 19.886], [9.446, 2.324, 21.91], [3.091, 8.613, 14.169], [8.679, 2.768, 18.557], [7.981, 9.319, 23.301], [9.451, 9.324, 21.912], [4.198, 2.319, 21.912], [4.414, 0.699, 17.434], [0.342, 3.993, 20.176], [6.725, 5.822, 21.716], [9.449, 5.822, 21.906], [3.374, 2.261, 17.988], [4.534, 3.851, 18.134], [5.752, 9.422, 17.932], [6.662, 5.98, 19.651], [7.98, 2.321, 23.302], [4.2, 9.318, 21.91], [6.726, 9.316, 21.719], [6.689, 4.073, 23.672], [1.439, 7.57, 23.669], [5.626, 6.134, 15.774], [1.476, 5.818, 21.713], [6.844, 9.537, 19.639], [0.48, 8.899, 15.433], [4.2, 5.819, 21.909], [0.064, 0.575, 22.202], [5.558, 0.625, 20.074], [0.676, 1.064, 14.703], [5.771, 4.021, 19.908], [1.629, 9.282, 19.595], [0.018, 2.227, 19.164], [9.131, 7.569, 23.722], [8.125, 0.51, 19.714], [0.066, 7.57, 22.197], [5.318, 7.568, 22.202], [2.73, 5.818, 23.298], [2.73, 2.321, 23.301], [3.88, 7.568, 23.726], [4.284, 7.893, 18.282], [2.731, 9.318, 23.3], [6.723, 2.32, 21.72], [6.686, 0.57, 23.672], [1.543, 7.401, 14.708], [4.061, 7.69, 12.622], [7.61, 9.706, 12.031], [8.076, 5.907, 13.386], [0.558, 1.972, 12.814], [9.716, 3.79, 15.809], [8.418, 9.451, 17.371], [0.525, 1.438, 17.463], [6.99, 7.682, 15.637], [1.847, 6.268, 16.361], [5.903, 2.171, 17.896], [7.022, 4.909, 16.545], [7.26, 9.431, 15.85], [3.921, 0.07, 14.287], [9.466, 6.607, 17.175], [3.695, 3.728, 13.39], [9.489, 8.03, 18.25], [9.066, 1.525, 12.882], [0.966, 0.094, 16.166], [2.574, 7.417, 19.258], [0.878, 4.644, 15.958], [4.32, 7.493, 16.37], [3.075, 4.684, 19.176], [9.939, 5.652, 12.629], [8.325, 5.227, 19.217]]}, "run_times": ["melt and quench of 2 cells with the learned potential PET-MAD, 64 runs (168 atoms): 4,223 to 6,777 s each on 4 vCPUs (AMD EPYC).", "r²SCAN relaxation, 127 runs (168 atoms): 143 to 1,041 s each on 16 vCPUs (AMD EPYC, Intel Xeon).", "HSE06 single point, 4 runs (168 atoms): 606 to 761 s each on 16 vCPUs (AMD EPYC, Intel Xeon)."]}